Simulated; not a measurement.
{"formula": "Sc3Mg3Ag2", "space_group": "Pmmm", "property": "plasma frequency and Fermi velocity", "method": {"name": "r²SCAN", "program": "The DFT code and BoltzTraP2 26.3.1", "known_error": "In our tests on 28 metals, its plasma frequencies missed the measured ones by 13% in the median and were mostly too high, most of all in the magnets Fe and FeSn, at 1.7 and 2.6 times the measured."}, "notes": ["BoltzTraP2 interpolated the bands from 1400 irreducible k-points. The sums over the Fermi surface are at 300 K, without spin–orbit coupling. The plasma frequency is Drude's, unscreened. All electrons are taken to have one mean free path λ, which isn't calculated. Correlations that make electrons heavier are left out."], "values": {"plasma_frequency_eV": 3.69, "rms_fermi_velocity_1e5_m_per_s": 3.99, "resistivity_times_mean_free_path_1e-16_ohm_m2": 15.5, "lowest_plasma_frequency_eV": 3.41, "highest_plasma_frequency_eV": 4.15, "resistivity_times_mean_free_path_along_best_axis_1e-16_ohm_m2": 13.0, "resistivity_times_mean_free_path_along_worst_axis_1e-16_ohm_m2": 17.5}, "structure": {"cell": {"a": 4.781, "b": 4.848, "c": 7.19}, "sites": [["Sc", "1a", 0, 0, 0], ["Sc", "1c", 0, 0, 0.5], ["Sc", "1f", 0.5, 0.5, 0], ["Mg", "1h", 0.5, 0.5, 0.5], ["Mg", "2r", 0, 0.5, 0.2587], ["Ag", "2s", 0.5, 0, 0.2437]], "relaxed_in": "r²SCAN", "starting_structure": "a calculated one from the Alexandria database"}, "ground_state": {"method": "r²SCAN", "program": "dft", "energy_above_hull_meV_per_atom": 30, "magnetic_order": "none"}, "notes_on_the_results": {"notes": ["The plasma frequency is 4.15 eV along a, 3.47 along c and 3.41 along b, with a root mean square of 3.69. On their own k-mesh, these sums have 0.68 states per eV and atom at the Fermi level.", "The resistivity times λ is 13.0 × 10⁻¹⁶ Ω m² along a, 16.9 along c and 17.5 along b, with a harmonic mean of 15.5."]}, "run_times": {"this_property": ["r²SCAN single point with band energies (8 atoms, 280 k-points, bands at 96 k-points): 19 s on 4 vCPUs (AMD EPYC).", "r²SCAN single point with band energies, 6 runs (8 atoms, 280 k-points): from 8 s (bands at 219 k-points) to 19 s (bands at 1,400 k-points) on 16 vCPUs (AMD EPYC), summing to 71 s.", "BoltzTraP2, band interpolation and Boltzmann transport, 4 runs (8 atoms, 7 bands): from 3 s (96 irreducible k-points) to 15 s (1,400 irreducible k-points) on 4 vCPUs (AMD EPYC), summing to 28 s.", "Together these used 22 vCPU-minutes."]}}